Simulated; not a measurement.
{"formula": "TaV3Mn4", "space_group": "Pmmm", "property": "magnetic moments under pressure", "method": {"name": "r²SCAN, from cells of slightly less and more volume with the shape and atoms relaxed, at 0 K", "program": "dft", "known_error": "In our tests of r²SCAN on three strongly magnetic metals, the net moment's fall with pressure was within 12% of the measured one in two of them, but three times too small in YFe₂, and in 29 crystals whose d ln m/d ln V was 1 or more, another meta-GGA found no magnetic order in half, and typically differed by a factor of two in the rest."}, "notes": ["r²SCAN can give V, Cr or Mn moments that are too large, or that the real metal lacks, and may then make it far too soft. In one test, on ten metals in which a third or more of the atoms were of those elements and had at least 1 μB, three bulk moduli were 24 to 43% below the measured ones, and the rest within 18%.", "The values leave out spin–orbit coupling.", "The remaining notes are on the crystal's structure and ground state.", "r²SCAN can give a metal moments that are too large, or that the real one lacks, and can choose the wrong order.", "r²SCAN's large moments on V made several metals' volumes over 5% too large in our tests."], "structure": {"cell": {"a": 3, "b": 4.239, "c": 8.547}, "sites": [["Ta", "1a", 0, 0, 0], ["V", "1c", 0, 0, 0.5], ["V", "2r", 0, 0.5, 0.2515], ["Mn", "1f", 0.5, 0.5, 0], ["Mn", "1h", 0.5, 0.5, 0.5], ["Mn", "2s", 0.5, 0, 0.2583]], "relaxed_in": "r²SCAN", "starting_structure": "a calculated one from the Alexandria database"}, "values": {"log_moment_slope_with_log_volume": 2.67, "hydrostatic_bulk_modulus_GPa": 89.4}, "ground_state": {"method": "r²SCAN", "program": "dft", "energy_above_hull_meV_per_atom": 57, "magnetic_order": "ferrimagnetic"}, "notes_on_the_results": {"notes": ["With 2% less and more volume (steps of 0.02 in ln V), and the shape and atoms relaxed, in the same magnetic order, the pressure changes by +1.84 and −1.73 GPa, which is a bulk modulus of 89.4 GPa. Each 1% of volume changes a by 0.29%, b by 0.34% and c by 0.37%.", "The integral of the spin density's size, which is 2.27 μB per atom, changes by −5.61% when squeezed and by +5.08% when stretched, so d ln m/d ln V is 2.67. The net moment changes by −0.160 and +0.147 μB per formula unit."]}, "run_times": {"this_property": ["r²SCAN relaxation in a fixed cell, 8 runs (8 atoms, 800 k-points, spin-polarised): from 16 s (3 steps) to 49 s (4 steps) on 16 vCPUs, summing to 4.3 min."]}}